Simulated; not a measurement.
{"formula": "RhSb3", "space_group": "Im-3", "property": "the band gap in LAK, TASK, mTASK or HLE17, semilocal stand-ins for a hybrid", "method": {"name": "a meta-GGA made for gaps, starting from the crystal as relaxed in r²SCAN", "program": "VASP 6.6.1", "settings": {"functional": "TASK"}, "run_in": "TASK", "in_general": "Each meta-GGA is self-consistent on the ground state's structure and magnetic order, without spin–orbit coupling. In our tests against measured gaps, mean errors for s–p semiconductors and wide-gap insulators were: TASK +0.1 and −0.5 eV, mTASK +0.4 and +0.5, LAK −0.2 and −2.4, HLE17 −0.3 and −1.7, and r²SCAN −0.6 and −2.5. All were low for oxides with empty d shells, and TASK averaged −0.7 in oxides and fluorides. VASP gives the levels, and our own scripts find the band edges. Any check in GPAW calls Libxc through a wrapper of our own for LAK and HLE17, and makes some of its PAW files afresh."}, "values": {"band_gap_in_TASK_in_eV": 0, "excess_of_the_least_direct_gap_over_the_band_gap_in_TASK_in_eV": null}, "structure": {"cell": {"a": 9.312}, "sites": [["Rh", "8c", 0.25, 0.25, 0.25], ["Sb", "24g", 0, 0.1543, 0.3397]], "relaxed_in": "r²SCAN", "starting_structure": "a measured one from the Crystallography Open Database"}, "notes_on_the_results": {"notes": ["Band gap in TASK, by VASP, on the structure that r²SCAN gave: none, or under 0.05 eV, as the valence and conduction bands touch or nearly do. Both edges are at Γ. The bands cross or nearly do, for instance at Γ. It was run without spin, as the ground state has no moments, so a gap that needs moments, as a Mott insulator's does, would be missed.", "Band gap in r²SCAN itself, by our DFT code in the ground state: none, or under 0.05 eV, as the valence and conduction bands touch or nearly do. Both edges are at Γ. The bands cross or nearly do, for instance at Γ."]}, "run_times": {"this_calculation": ["VASP, TASK ground state and band-edge search (16 atoms, 4×4×4 k-mesh): 30 min on 16 vCPUs (AMD EPYC)."]}}